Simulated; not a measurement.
{"formula": "InSb", "space_group": "F-43m", "property": "a dopant's or impurity's charge states, levels and formation energy", "of": {"defect": "interstitial N"}, "series": ["Guests between the atoms in InSb (F-43m)", "N between the atoms in different crystals"], "results": {"r²SCAN+rVV10": {"method": {"name": "r²SCAN+rVV10 supercell at one k-point, searched from several starting structures in PBEsol, corrected for its size, and set against HSE06's band edges, with the energies of the states that are stable or nearly so from a larger supercell of 128 atoms at four k-points", "program": "VASP 6.6.1 for the supercells and the alignment of the band edges, and our DFT code for the host's permittivities, gap in HSE06 and competing phases, with our own scripts for the search, the relaxations and the size correction", "known_error": "As it's run here, against 10 measured levels of interstitials (all in Si or Ge), this method was 0.08 eV off on average, or 7% of the gap (18% at worst), where guessing mid-gap is 27% off. Any that it didn't find in the gap (2) count as at its edge. That passed our mark. For impurities of all sorts it missed our pass mark in Ge, since it lacked over a fifth of the levels and it often mistook the change from one guest to another: 29 levels were 24% of the gap off on average, and mostly too high. The tests of the method as it's run here weren't blind: the calculation, and our rules for which values count, were refined after results on those cases had been seen, though nothing was fitted to them. Formation energies were checked only for 8 interstitial 3d metals in Si, and were 0.43 eV (16%) from measured ones on average, and mostly too low.", "formation_energies": "They are VASP's, all raised by 0.10 eV, which is our DFT code's difference from it on single points at a charge of 0, each with its own elements. That is because VASP's PAW files here are lighter."}, "values": {"host_band_gap_in_HSE06_eV": 0.36, "stable_charges": [1, 0], "transition_levels": [{"charges": "+1/0", "above_valence_band_eV": 0.15, "below_conduction_band_eV": 0.21}], "formation_energy_with_fermi_level_at_valence_band_top_eV": {"+1": 3.72, "0": 3.87, "-1": 4.47}, "formation_energy_with_fermi_level_in_mid_gap_eV": 3.87, "growth_for_these_energies": {"favours_the_defect": "most", "chemical_potentials_from_elements_at_0_K_eV": {"N": -1.03}, "in_equilibrium_with": ["N₂ gas at 1000 K and 1 bar"]}, "unpaired_electrons": {"+1": 0, "0": 1}}, "bader_charges": {"method": "Bader's partition of r²SCAN+rVV10's density in our DFT code, on VASP's structures and spins, in units of e. They are usually much smaller than formal charges.", "by_the_cell's_charge": {"+1": {"guest": -1.4, "nearest_neighbours": [{"element": "In", "count": 1, "mean_charge": 0.77, "in_the_perfect_crystal": 0.53}, {"element": "Sb", "count": 2, "mean_charge": 0.17, "in_the_perfect_crystal": -0.53}]}, "0": {"guest": -1.41, "nearest_neighbours": [{"element": "In", "count": 2, "mean_charge": 0.83, "in_the_perfect_crystal": 0.53}, {"element": "Sb", "count": 1, "mean_charge": 0.25, "in_the_perfect_crystal": -0.53}]}}}, "second_code": {"method": "Our DFT code repeated the stable states in r²SCAN+rVV10 as single points on VASP's structures and spins, with its own PAW files and its own energies of the elements. It then searched each for a lower electronic state, with the spin free and the atoms held. The structures, the band edges, any change in a larger supercell and any hydrogen-like estimate are taken from the first calculation, so those aren't checked.", "levels_above_valence_band": {"(+1/0)": {"VASP_eV": 0.15, "dft_eV": 0.14, "difference_as_percent_of_the_gap": -1.9}}, "formation_energy_from_the_elements_in_mid_gap": {"VASP_eV": 2.74, "dft_eV": 2.84, "difference_as_percent": 3.7}, "search_by_charge": {"+1": "It found no state more than 0.05 eV lower.", "0": "It found no state more than 0.05 eV lower."}}}, "HSE06": {"method": {"name": "HSE06 supercell at one k-point, with the atoms relaxed from where r²SCAN+rVV10 left them after a search in PBEsol, and corrected for its size, with r²SCAN+rVV10's changes of energy in a larger supercell of 128 atoms at four k-points", "program": "Our DFT code, after the semilocal runs in VASP 6.6.1, with our own scripts for the search, the relaxations and the size correction", "known_error": "As it's run here, against 9 measured levels of interstitials (all in Si or Ge), this method was 0.13 eV off on average, or 12% of the gap (28% at worst), where guessing mid-gap is 26% off. Any that it didn't find in the gap (2) count as at its edge. That missed our pass mark, since it lacked over a fifth of the levels. It gave no value for 1 more. For impurities of all sorts it missed our pass mark in Ge, since it lacked over a fifth of the levels and it often mistook the change from one guest to another: 30 levels were 24% of the gap off on average, and mostly too high. The tests of the method as it's run here weren't blind: the calculation, and our rules for which values count, were refined after results on those cases had been seen, though nothing was fitted to them."}, "values": {"host_band_gap_eV": 0.36, "stable_charges": [1, 0], "transition_levels": [{"charges": "+1/0", "above_valence_band_eV": 0.16, "below_conduction_band_eV": 0.2}], "capture_of_a_carrier": {"charge_before": 1, "captures": "electron", "zero_phonon_line_eV": 0.2, "relaxation_energy_eV": 0.66, "mean_phonon_energy_meV": null, "huang_rhys_factor": null, "classical_barrier_to_nonradiative_capture_eV": null, "emission_peak_if_radiative_eV": null, "emission_width_at_300_K_eV": null}}}, "DD-RSH-CAM": {"method": {"name": "DD-RSH-CAM supercell at one k-point, with the atoms relaxed from where r²SCAN+rVV10 left them after a search in PBEsol, and corrected for its size, with r²SCAN+rVV10's changes of energy in a larger supercell of 128 atoms at four k-points", "program": "Our DFT code, after the semilocal runs in VASP 6.6.1, with our own scripts for the search, the relaxations and the size correction", "known_error": "As it's run here, against 9 measured levels of interstitials (all in Si or Ge), this method was 0.23 eV off on average, or 20% of the gap (54% at worst), and mostly too high, where guessing mid-gap is 26% off. Any that it didn't find in the gap (2) count as at its edge. That missed our pass mark, since it lacked over a fifth of the levels. It gave no value for 1 more. For impurities of all sorts it missed our pass mark in Ge, since it lacked over a fifth of the levels and it often mistook the change from one guest to another: 30 levels were 23% of the gap off on average, and mostly too high. The tests of the method as it's run here weren't blind: the calculation, and our rules for which values count, were refined after results on those cases had been seen, though nothing was fitted to them."}, "values": {"host_band_gap_eV": 0.44, "stable_charges": [1, 0], "transition_levels": [{"charges": "+1/0", "above_valence_band_eV": 0.17, "below_conduction_band_eV": 0.27}], "capture_of_a_carrier": {"charge_before": 1, "captures": "electron", "zero_phonon_line_eV": 0.27, "relaxation_energy_eV": 0.61, "mean_phonon_energy_meV": null, "huang_rhys_factor": null, "classical_barrier_to_nonradiative_capture_eV": null, "emission_peak_if_radiative_eV": null, "emission_width_at_300_K_eV": null}}}}, "agreement": "The functionals r²SCAN+rVV10, HSE06 and DD-RSH-CAM agree that this defect can turn positive (a donor level), and that it is stable at a charge of +1 and 0. A level counts here however deep it is, and needn't dope the crystal. The one level that can be compared is (+1/0): r²SCAN+rVV10, HSE06 and DD-RSH-CAM put it 42%, 44% and 39% of the way up their gaps, and differ by 5% of the gap. These results aren't independent: the hybrids start from r²SCAN+rVV10's structures and spins, or from each other's, and try no other charge, and r²SCAN+rVV10 takes HSE06's band edges.", "formation_energy_from_the_elements_in_mid_gap": {"about": "The guest comes from its element at 0 K, and any atom that it replaces returns to its own, so no compound limits their chemical potentials. The Fermi level is in the middle of HSE06's gap, and each method has its own lowest charge there. The elements have r²SCAN's structures and magnetic orders in each method, but for weak moments and moves worth under 0.05 eV, and any change that r²SCAN found in a larger supercell is added in each. Unless it's noted otherwise, the r²SCAN and rev-vdW-DF2 values are VASP's, shifted by our DFT code's difference from it on single points in r²SCAN. The HSE06 value comes from the same code and supercells as its levels, with no dispersion forces. The rev-vdW-DF2 value comes from single points in VASP on r²SCAN's structures and spins, at each charge within 0.5 eV of the lowest in r²SCAN. HSE06's and rev-vdW-DF2's formation energies haven't been checked against measurements. The charge in mid-gap is 0 in r²SCAN+rVV10, 0 in HSE06, +1 in rev-vdW-DF2.", "r²SCAN+rVV10": {"program": "VASP, shifted towards our DFT code", "charge": 0, "energy_eV": 2.84}, "HSE06": {"program": "our DFT code", "charge": 0, "energy_eV": 3.29, "by_charge_with_fermi_level_at_valence_band_top_eV": {"+1": 3.13, "0": 3.29}}, "rev-vdW-DF2": {"program": "VASP, shifted towards our DFT code", "charge": 1, "energy_eV": 2.66}, "agreement": {"on_the_sign": "they agree", "spread_eV": 0.63, "spread_as_percent_of_the_mean_size": 22}}, "explaining_quantities": {"about": "These are for the first supercell, and the charges that came out stable, except those whose energy is only an estimate. Each functional relaxes from the last one's structure, and stops once it's predicted to gain under 8 meV more (16 in r²SCAN, after its first step), so distances may be a few hundredths of an Å off its own minimum, or still the last one's. One k-point can split bonds that should be equal, by as much as 6% for a soft centre in a narrow gap, and so a splitting of that size doesn't show a real distortion. A guest's move off its site may be false too. Orbitals are Kohn–Sham ones at the supercell's one k-point, which misses the band edges, and count from that functional's own valence-band top with no correction for the cell's charge, so they aren't transition levels. The nearest atoms needn't all be bonded.", "host_band_edges_on_r²SCAN+rVV10's_structure_with_the_mean_potentials_aligned": {"r²SCAN+rVV10": {"valence_band_top_eV": 0.0, "conduction_band_bottom_eV": 0.11}, "HSE06": {"valence_band_top_eV": -0.2, "conduction_band_bottom_eV": 0.16}}, "host_static_permittivity_in_HSE06_principal_values": [16.0, 16.0, 16.0], "r²SCAN+rVV10": {"moments_and_shares": "within VASP's atomic spheres", "by_charge": {"+1": {"nearest_atoms_Å": {"Sb": [2.07, 2.11], "In": [2.13, 3.6]}, "largest_move_of_a_host_atom_Å": 0.93, "the_cell's_moment_μB": 0, "highest_filled_orbital": {"eV": -0.19, "percent_on_the_guest": 2}, "lowest_empty_orbital": {"eV": 0.59, "percent_on_the_guest": 14}}, "0": {"nearest_atoms_Å": {"Sb": [2.04, 3.53], "In": [2.12, 2.19]}, "largest_move_of_a_host_atom_Å": 0.85, "the_cell's_moment_μB": 1, "moment_on_the_guest_μB": 0.11, "highest_filled_orbital": {"eV": -0.14, "percent_on_the_guest": 6}, "lowest_empty_orbital": {"eV": 0.43, "percent_on_the_guest": 14}}}}, "HSE06": {"moments_and_shares": "Hirshfeld's and Voronoi's, in our DFT code", "by_charge": {"+1": {"nearest_atoms_Å": {"Sb": [2.06, 2.1], "In": [2.08, 3.68]}, "largest_move_of_a_host_atom_Å": 0.91, "the_cell's_moment_μB": 0, "highest_filled_orbital": {"eV": -0.24, "percent_on_the_guest": 2}, "lowest_empty_orbital": {"eV": 0.98, "percent_on_the_guest": 9}}, "0": {"nearest_atoms_Å": {"Sb": [2.01, 3.63], "In": [2.09, 2.16]}, "largest_move_of_a_host_atom_Å": 0.83, "the_cell's_moment_μB": 1, "moment_on_the_guest_μB": 0.12, "highest_filled_orbital": {"eV": -0.19, "percent_on_the_guest": 7}, "lowest_empty_orbital": {"eV": 0.82, "percent_on_the_guest": 10}}}}, "DD-RSH-CAM": {"moments_and_shares": "Hirshfeld's and Voronoi's, in our DFT code", "by_charge": {"+1": {"nearest_atoms_Å": {"Sb": [2.05, 2.09], "In": [2.08, 3.67]}, "largest_move_of_a_host_atom_Å": 0.93, "the_cell's_moment_μB": 0, "highest_filled_orbital": {"eV": -0.23, "percent_on_the_guest": 2}, "lowest_empty_orbital": {"eV": 0.95, "percent_on_the_guest": 9}}, "0": {"nearest_atoms_Å": {"Sb": [2.0, 3.6], "In": [2.09, 2.15]}, "largest_move_of_a_host_atom_Å": 0.83, "the_cell's_moment_μB": 1, "moment_on_the_guest_μB": 0.14, "highest_filled_orbital": {"eV": -0.17, "percent_on_the_guest": 6}, "lowest_empty_orbital": {"eV": 0.77, "percent_on_the_guest": 10}}}}}, "structure": {"host": {"relaxed_in": "r²SCAN+rVV10", "relaxed_by": "our DFT code", "cell": {"a": 6.521}, "sites": [["In", "4a", 0, 0, 0], ["Sb", "4c", 0.25, 0.25, 0.25]], "starting_structure": "a measured one from the Crystallography Open Database"}, "defect_in_r²SCAN+rVV10": {"supercell_vectors_Å": [[9.781, 0.0, -9.781], [0.0, 9.781, -9.781], [9.781, 9.781, 0.0]], "the_16_nearest_atoms_from_the_guest_by_charge_Å": {"+1": [["Sb", -1.68, -0.9, 0.8], ["Sb", 1.04, 1.73, 0.62], ["In", -0.2, 0.44, -2.08], ["In", -0.22, -2.82, 2.23], ["In", 2.97, 0.38, 2.19], ["Sb", 1.59, -1.32, -3.16], ["In", 2.97, -2.75, -1.13], ["In", -3.54, 0.69, 2.2], ["In", -0.42, 3.64, 2.14], ["Sb", -2.05, 2.24, -2.96], ["Sb", 1.37, -1.2, 3.88], ["In", -3.38, -2.55, -1.04], ["Sb", 1.33, -4.36, 0.47], ["In", 2.73, 3.53, -1.17], ["Sb", 4.6, -1.15, 0.49], ["Sb", -1.98, 2.2, 3.97]], "0": [["Sb", -0.84, -0.05, 1.86], ["In", 1.0, 1.77, -0.61], ["In", -1.69, -1.06, -0.9], ["Sb", 2.8, 0.26, -2.13], ["In", 1.23, -1.42, 3.18], ["Sb", -0.32, -3.04, -2.27], ["Sb", 2.73, -2.83, 1.24], ["Sb", -0.55, 3.6, -2.03], ["In", -2.21, 2.14, 2.95], ["Sb", -3.72, 0.45, -2.08], ["In", 1.3, -1.37, -3.87], ["Sb", 2.68, 3.45, 1.07], ["Sb", -3.44, -2.74, 1.02], ["In", 4.41, -1.25, -0.39], ["In", 1.18, -4.53, -0.4], ["In", -2.13, 2.06, -3.78]]}}}, "notes": {"on all the methods": ["Charges from +1 to −3 were calculated, in a supercell of 54 atoms whose images lie 13.8 Å apart. There, at one mean-value k-point, away from Γ, VASP relaxed 74 defect structures with PBEsol, and then, with r²SCAN+rVV10, the best at each charge that the defect held. A relaxation stops, often at its first step in the second functional, once it is predicted to gain under 4 meV more in the first or 8 meV in the second (16 after its first step), and that gain is counted. One that runs out of steps may have up to 50 meV left. The size correction (after Kumagai and Oba) uses a static permittivity of 16.0, from our DFT code's perturbation theory with HSE06. That permittivity may not be converged. Of the structures in PBEsol, 36 began from random places, at charges of +1, 0 and −1, and three of these came to no usable end. Where PBEsol left other forms near the best there, the lowest few were relaxed in r²SCAN+rVV10 too. Last, eight in PBEsol began from the best structure of a nearby charge. That stage, with its finds carried to nearby charges, lowered the first supercell's own state by 0.28 eV at −1. Since the first supercell's size can decide between close structures, two more of them, at charges of +1 and 0, were relaxed in r²SCAN+rVV10 in a larger one too. No clearly lower state came of that.", "Only its likeliest places and some random ones were calculated, so a lower one may have been missed.", "A guest that takes a host atom's site, and leaves that atom between the others, can count as this defect too, but the search often misses such forms. The values aren't compared with those of the two as separate defects, which may cost less.", "Only the nearest neighbours are listed, so longer bonds may be left out.", "Every value leaves out spin–orbit coupling.", "The host was relaxed with its symmetry kept. On a coarser k-mesh that both codes took, VASP's gap with the supercell's PAW files differs from our DFT code's in HSE06 by +0.021 eV (+5.8%), and in DD-RSH-CAM by +0.098 eV (+22.5%). The conduction-band bottom is set by our DFT code's gap, so depths below it from VASP's cells would change by as much against VASP's own.", "DD-RSH-CAM's share of exact exchange comes from the electronic permittivity in HSE06, since r²SCAN nearly closes the gap, and wasn't made self-consistent. Fitted to the screening in the random-phase approximation on r²SCAN's bands, its inverse range is 1.12 Å⁻¹.", "Spin–orbit coupling closes the host's gap in r²SCAN, or nearly does, and may invert its bands, so that gap's change may understate how far the edges move.", "The search can still miss a lower structure. In 91 settled defects of a random sample, twelve further random starting structures at each charge that they held lowered the least energy at some Fermi level by over 0.1 eV in 11, in r²SCAN's first supercell. The median of those falls was 0.4 eV (17% of the gap), and the largest 1.9 eV. Counting unstable charges too, 27 of 424 states fell by over 0.1 eV. This record's values include no such further random structures.", "At a charge of −1, the stage with random starts replaced the search's earlier state, for a gain of under 0.5 eV. That earlier state didn't go on to any larger supercell or hybrid, where it could be the lower. ", "To scale any error here, 0.1 eV is 28% of this crystal's gap in HSE06. The tests and other runs of ours that the methods' notes cite mostly used earlier builds of the programs."], "on r²SCAN+rVV10": ["Aligned by the mean electrostatic potential, HSE06's valence-band top lies 0.20 eV below r²SCAN+rVV10's, and its conduction-band bottom 0.05 eV above r²SCAN+rVV10's, whose gap is 0.11 eV with the supercell's settings. Spin–orbit coupling is left out, and may narrow that gap by up to a few tenths of an eV. Unless it is said below, a deep level stays put while those edges move, so its depth changes by that edge's shift.", "With r²SCAN+rVV10, VASP also relaxed the states that are stable or nearly so in a larger supercell, of 128 atoms whose images lie 18.4 Å apart, and corrected them likewise. That changed their energies by −0.02 eV at +1, −0.02 eV at 0 and +0.35 eV at −1. In that cell they and the perfect crystal were last relaxed with four k-points in place of one, which by itself changed their energies by up to 0.11 eV. The results include those changes, while the structures are the first cell's. Any other charge takes the change of the nearest one that was repeated. Counting from the valence-band top, the first cell alone gave (+1/0) at 0.15 eV; (0/−1) at 0.23 eV.", "No negative state was found to be stable in the gap (though the crossing (0/−1) lies only 0.24 eV inside the conduction band).", "At a charge of 0, with one unpaired electron and 60% of the atoms' spin on one Sb and one N, it has 1 Sb at 2.04 Å and 2 In at 2.12 to 2.19 Å, and one Sb atom has moved 0.9 Å away from it. At a charge of +1, it has 2 Sb at 2.07 to 2.11 Å and 1 In at 2.13 Å, and one In atom has moved 0.9 Å away from it.", "At a charge of −1 it or the atoms near it can rearrange, but the best such structure that was found misses being stable by 0.24 eV where it comes nearest: it has 1 Sb at 1.99 Å and 2 In at 2.12 to 2.17 Å, and one In atom has moved 1.5 Å towards it.", "From its element at 0 K, whatever else that would form, it costs 1.03 eV less.", "With the Fermi level at the valence-band top, the formation energy is 6.33 eV at a charge of −2 and 7.03 eV at −3. By these runs those charges are never stable, and in a larger cell the defect may not keep them.", "N₂ is taken as no richer than at 1000 K and 1 bar, and all else is at 0 K.", "The level (+1/0) lies inside r²SCAN's own valence band, and would leave the gap if it moved with that edge to HSE06's.", "The chemical potentials rest on energies at 0 K in r²SCAN+rVV10, by our DFT code, of the elements, the host and any competing phases, each relaxed within its symmetry and searched for lower magnetic states in small cells. Those phases were picked from lists of known and predicted crystals by earlier calculations and learned potentials' estimates, so one may have been missed. Unmeasured cells that seem to be only the host with a little of the guest weren't counted."], "on HSE06": ["Our DFT code then relaxed the perfect cell and five of the defect's structures in HSE06, on the same lattice but without dispersion forces. The perfect cell's atoms hardly moved. The valence-band top is the perfect cell's highest level, moved by HSE06's step from its k-point to the true top, and the gap of 0.4 eV is HSE06's by our DFT code. Spin–orbit coupling is left out, and may narrow that gap by up to a few tenths of an eV.", "At each structure's end our DFT code searched for a lower electronic state, with the net spin free. The atoms were held in that search, so it can miss a state that is lower only once they have moved. For the states that count it found none more than 0.03 eV lower.", "With r²SCAN+rVV10, VASP also relaxed the states that are stable or nearly so in a larger supercell, of 128 atoms whose images lie 18.4 Å apart, and corrected them likewise. That changed their energies by −0.02 eV at +1, −0.02 eV at 0 and +0.35 eV at −1. In that cell they and the perfect crystal were last relaxed with four k-points in place of one, which by itself changed their energies by up to 0.11 eV. HSE06 wasn't run in that cell, and its energies at those charges are given the same changes. Any other charge takes the change of the nearest one that was repeated.", "As the Fermi level rises through the gap, the defect's charge goes from +1 to 0. (+1/0) lies 0.16 eV above the valence-band top and 0.20 eV below the conduction-band bottom. No negative state was found to be stable in the gap (though the crossing (0/−1) lies only 0.30 eV inside the conduction band).", "Counting from the valence-band top, the study from r²SCAN+rVV10's energies, in the same gap, has (+1/0) at 0.15 eV.", "At a charge of 0, with one unpaired electron and 47% of the atoms' spin on one Sb, it has 1 Sb at 2.01 Å and 2 In at 2.09 to 2.16 Å, and one Sb atom has moved 0.8 Å away from it. At a charge of +1, it has 2 Sb at 2.06 to 2.10 Å and 1 In at 2.08 Å, and one In atom has moved 0.9 Å away from it.", "At a charge of −1 it can rearrange, but the best such structure that was found misses being stable by 0.30 eV where it comes nearest: it has 1 Sb at 1.99 Å and 2 In at 2.11 to 2.16 Å, and one In atom has moved 1.5 Å towards it.", "The defect's own relaxation in HSE06 gained 0.03 eV at +1, 0.07 eV at 0, 0.02 eV at −1, 0.03 eV at −2 and 0.02 eV at −3.", "At a charge of +1 the defect can capture an electron from the conduction-band bottom, which frees 0.20 eV. The atoms then rearrange, by 16.7 amu^½ Å in mass-weighted distance, and give 0.66 eV to phonons, which is more than that, so it gives off no light. An atom moves by 1.5 Å or more, even to the nearest copy of the final structure. Any error in HSE06's gap passes into these energies. So this capture's relaxation probably includes a step from one well to another, which one pair of parabolas doesn't describe, and no phonon energy, Huang–Rhys factor, barrier or width is given. The two charges' structures weren't found in matching places and orientations, and copies that are alike in the crystal can differ in energy in this supercell at its one k-point. So the final state was relaxed again from its copy nearest the initial structure, and ended 0.08 eV higher. The relaxation above is to the state as first found, and is unsure by at least that difference, which is 12% of it. This hybrid's light, as it's calculated here, wasn't checked against measurement. This capture's relaxation rests on one k-point in the first supercell, and has no usable check on more. ", "The search can miss holes that are trapped on separate anions, and the hybrid was given a further start for them only where its notes say so, on one choice of atoms. So a state with several holes may lie lower than any here, by some tenths of an eV or more, which would move or add levels on the valence band's side."], "on DD-RSH-CAM": ["Our DFT code then relaxed the perfect cell and five of the defect's structures in DD-RSH-CAM, on the same lattice but without dispersion forces. The perfect cell's atoms hardly moved. The valence-band top is the perfect cell's highest level, moved by DD-RSH-CAM's step from its k-point to the true top, and the gap of 0.4 eV is DD-RSH-CAM's by our DFT code. Spin–orbit coupling is left out, and may narrow that gap by up to a few tenths of an eV. DD-RSH-CAM's share of exact exchange falls from 100% at short range to 7% at long range, which is the inverse of the crystal's electronic permittivity, and is half way between at 0.4 Å.", "At each structure's end our DFT code searched for a lower electronic state, with the net spin free. The atoms were held in that search, so it can miss a state that is lower only once they have moved. For the states that count it found none more than 0.03 eV lower.", "With r²SCAN+rVV10, VASP also relaxed the states that are stable or nearly so in a larger supercell, of 128 atoms whose images lie 18.4 Å apart, and corrected them likewise. That changed their energies by −0.02 eV at +1, −0.02 eV at 0 and +0.35 eV at −1. In that cell they and the perfect crystal were last relaxed with four k-points in place of one, which by itself changed their energies by up to 0.11 eV. DD-RSH-CAM wasn't run in that cell, and its energies at those charges are given the same changes. Any other charge takes the change of the nearest one that was repeated.", "As the Fermi level rises through the gap, the defect's charge goes from +1 to 0. (+1/0) lies 0.17 eV above the valence-band top and 0.27 eV below the conduction-band bottom. No negative state was found to be stable in the gap (though the crossing (0/−1) lies only 0.18 eV inside the conduction band).", "Counting from the valence-band top, the study from r²SCAN+rVV10's energies, in HSE06's gap of 0.4 eV, has (+1/0) at 0.15 eV. That puts (+1/0) 0.21 eV below HSE06's conduction-band bottom.", "At a charge of 0, with one unpaired electron and 44% of the atoms' spin on one Sb, it has 1 Sb at 2.00 Å and 2 In at 2.09 to 2.15 Å, and one Sb atom has moved 0.8 Å away from it. At a charge of +1, it has 2 Sb at 2.05 to 2.09 Å and 1 In at 2.08 Å, and one In atom has moved 0.9 Å away from it.", "At a charge of −1 it can rearrange, but the best such structure that was found misses being stable by 0.18 eV where it comes nearest: it has 1 Sb at 1.97 Å and 2 In at 2.09 to 2.14 Å, and one In atom has moved 1.5 Å towards it.", "The defect's own relaxation in DD-RSH-CAM gained 0.03 eV at +1, 0.05 eV at 0, 0.03 eV at −1, 0.07 eV at −2 and 0.03 eV at −3.", "At a charge of +1 the defect can capture an electron from the conduction-band bottom, which frees 0.27 eV. The atoms then rearrange, by 17.0 amu^½ Å in mass-weighted distance, and give 0.61 eV to phonons, which is more than that, so it gives off no light. An atom moves by 1.5 Å or more, even to the nearest copy of the final structure. Any error in DD-RSH-CAM's gap passes into these energies. So this capture's relaxation probably includes a step from one well to another, which one pair of parabolas doesn't describe, and no phonon energy, Huang–Rhys factor, barrier or width is given. The two charges' structures weren't found in matching places and orientations, and copies that are alike in the crystal can differ in energy in this supercell at its one k-point. So the final state was relaxed again from its copy nearest the initial structure, and ended 0.09 eV higher. The relaxation above is to the state as first found, and is unsure by at least that difference, which is 14% of it. This hybrid's light, as it's calculated here, wasn't checked against measurement. This capture's relaxation rests on one k-point in the first supercell, and has no usable check on more. ", "The search can miss holes that are trapped on separate anions, and the hybrid was given a further start for them only where its notes say so, on one choice of atoms. So a state with several holes may lie lower than any here, by some tenths of an eV or more, which would move or add levels on the valence band's side."]}, "run_times": ["HSE06 single point, with a search for lower states, in our DFT code, 2 runs (54 to 55 atoms): 560 to 668 s each on 8 vCPUs (AMD EPYC, Intel Xeon).", "HSE06 relaxation, with a search for lower states, in our DFT code, 7 runs (54 to 55 atoms): 361 to 2,335 s each on 8 vCPUs (AMD EPYC, Intel Xeon).", "HSE06 band edges of the host in our DFT code (2 atoms): 8 s on 16 vCPUs (AMD EPYC).", "DD-RSH-CAM single point, with a search for lower states, in our DFT code, 2 runs (54 to 55 atoms): 868 to 1,145 s each on 8 vCPUs (AMD EPYC, Intel Xeon).", "DD-RSH-CAM relaxation, with a search for lower states, in our DFT code, 7 runs (54 to 55 atoms): 471 to 4,380 s each on 8 vCPUs (AMD EPYC, Intel Xeon).", "DD-RSH-CAM band edges of the host in our DFT code (2 atoms): 21 s on 16 vCPUs (Intel Xeon).", "HSE06 single point of a reference in our DFT code (2 atoms): 8 s on 8 vCPUs (AMD EPYC).", "r²SCAN+rVV10 single point, with a search for lower states, in our DFT code, 3 runs (54 to 55 atoms): 98 to 179 s each on 8 vCPUs (AMD EPYC, Intel Xeon).", "r²SCAN+rVV10 single point of a reference in our DFT code (2 atoms): 3 s on 8 vCPUs (AMD EPYC)."]}